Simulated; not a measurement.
{"formula": "PbSn3Cl8", "space_group": "Pm-3m", "property": "electric field gradients and quadrupole couplings", "method": {"name": "r²SCAN+rVV10", "program": "dft", "known_error": "In our tests on 74 crystals, 83 quadrupole couplings of various elements lay typically 10% from the measured ones, and within 25% four times in five, though small ones can be far off."}, "notes": ["The gradients are for atoms at rest. Vzz is the tensor's principal value of largest size. A coupling is the size of eQVzz/h, for the isotope's tabulated quadrupole moment Q (Stone, IAEA, INDC(NDS)-0833, 2021).", "Spin–orbit coupling is left out, which can move the gradients at and beside Pb and Sn. In our tests it moved some heavy elements' by next to nothing, and Bi's in Bi₂Se₃ by over half.", "The remaining notes are on the crystal's structure and ground state.", "Without spin–orbit coupling, the gap in r²SCAN+rVV10 of a halide of Tl or Pb is typically about 10% too narrow.", "With spin–orbit coupling a gap in r²SCAN+rVV10 is usually too narrow, so it needn't be nearer the real one than the gap without."], "caution": "The crystal's structure or ground state is in some doubt; see the notes after the results.", "structure": {"cell": {"a": 6.893}, "sites": [["Pb", "1a", 0, 0, 0], ["Sn", "3c", 0, 0.5, 0.5], ["Cl", "8g", 0.2515, 0.2515, 0.2515]], "relaxed_in": "r²SCAN+rVV10", "starting_structure": "a calculated one from the Alexandria database"}, "values": {"sites": {"Pb": {"Vzz_1e21_V_per_m2": 0.0}, "Sn": {"Vzz_1e21_V_per_m2": -0.13, "asymmetry": 0.03}, "Cl": {"Vzz_1e21_V_per_m2": -0.69, "asymmetry": 0.0, "Vzz_axis": "along ⟨111⟩ (towards a neighbouring Pb)", "isotope": "35Cl", "quadrupole_coupling_size_MHz": 1.36, "highest_NQR_line_MHz": 0.678}}}, "ground_state": {"method": "r²SCAN+rVV10", "program": "dft", "energy_above_hull_meV_per_atom": 63, "magnetic_order": "none"}, "notes_on_the_results": {"notes": ["Among the atoms of Cl, Vzz lies along 4 different directions.", "By Löwdin's projections, Cl's p orbital along the axis of Vzz holds 1.83 electrons, and the two across it 1.82 each on average. These counts move charge from anions to cations, so they compare only between sites with like neighbours, and to about 0.03 electron. In our tests an imbalance of under 0.2 electron followed the gradient poorly.", "The remaining notes are on the crystal's structure and ground state.", "The crystal's relaxation began in space group R-3m with 12 atoms in the primitive cell, and ended within 0.03 Å of the higher symmetry of space group Pm-3m.", "The crystal's strongest bonds, judged by their lengths, formed layers before its relaxation, and now form a three-dimensional network."]}, "run_times": {"this_property": ["r²SCAN+rVV10 single point with electric field gradients (12 atoms, 128 k-points): 21 s on 4 vCPUs (Intel Xeon).", "r²SCAN+rVV10 single point (12 atoms, 128 k-points): 29 s on 4 vCPUs (Intel Xeon).", "Together these used 3.3 vCPU-minutes."]}}